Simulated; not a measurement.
{"formula": "Ca3LaTl4", "space_group": "R-3m", "property": "electric field gradients and quadrupole couplings", "method": {"name": "r²SCAN", "program": "dft", "known_error": "In our tests on 74 crystals, 83 quadrupole couplings of various elements lay typically 10% from the measured ones, and within 25% four times in five, though small ones can be far off."}, "notes": ["The gradients are for atoms at rest. Vzz is the tensor's principal value of largest size. A coupling is the size of eQVzz/h, for the isotope's tabulated quadrupole moment Q (Stone, IAEA, INDC(NDS)-0833, 2021). A site's number counts its element's sites in the structure's order.", "Spin–orbit coupling is left out, which can move the gradients at and beside Tl. In our tests it moved some heavy elements' by next to nothing, and Bi's in Bi₂Se₃ by over half.", "We haven't compared a gradient at Tl1 and Tl2 with measurement, so the known error doesn't cover it."], "values": {"sites": {"Ca1": {"Vzz_1e21_V_per_m2": 0.5, "asymmetry": 0.0, "isotope": "43Ca", "quadrupole_coupling_size_MHz": 0.494, "highest_NQR_line_MHz": 0.106}, "Ca2": {"Vzz_1e21_V_per_m2": 0.13, "asymmetry": 0.0, "isotope": "43Ca", "quadrupole_coupling_size_MHz": 0.126, "highest_NQR_line_MHz": 0.027}, "La": {"Vzz_1e21_V_per_m2": -2.05, "asymmetry": 0.0, "Vzz_axis": "along c (towards a neighbouring Tl)", "isotope": "139La", "quadrupole_coupling_size_MHz": 10.2, "highest_NQR_line_MHz": 2.19}, "Tl1": {"Vzz_1e21_V_per_m2": 8.51, "asymmetry": 0.0}, "Tl2": {"Vzz_1e21_V_per_m2": -6.22, "asymmetry": 0.0}}}, "structure": {"cell": {"a": 5.495, "c": 27.147}, "sites": [["Ca", "3a", 0, 0, 0], ["Ca", "6c", 0, 0, 0.2521], ["La", "3b", 0, 0, 0.5], ["Tl", "6c", 0, 0, 0.1234], ["Tl", "6c", 0, 0, 0.3745]], "relaxed_in": "r²SCAN", "starting_structure": "a calculated one from the Alexandria database"}, "ground_state": {"method": "r²SCAN", "program": "dft", "energy_above_hull_meV_per_atom": 1, "magnetic_order": "none"}, "notes_on_the_results": {"notes": ["At Ca1, Ca2, Tl1 and Tl2, a coarser mesh of k-points may change the gradient by up to a quarter, or by 0.04 × 10²¹ V/m² where it is small."]}, "run_times": {"this_property": ["r²SCAN single point with electric field gradients, 2 runs (8 atoms): 13 s (864 k-points) and 19 s (1,728 k-points) on 16 vCPUs (Intel Xeon)."]}}